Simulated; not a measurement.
{"formula": "Rb3As2Br9", "space_group": "P-3m1", "property": "band gap", "method": {"name": "HSE06, without phonons or spin–orbit coupling, but for the values that name the coupling", "program": "dft", "known_error": "In our tests on 150 semiconductors to which it gave 1 to 4 eV, HSE06 missed the measured gap by 0.3 eV on average, and was up to about 1 eV too narrow in ionic ones."}, "notes": ["Coordinates of k are in the reciprocal axes of the conventional cell."], "values": {"band_gap_eV": 2.45, "gap_type": "direct", "valence_top_at": "Γ", "conduction_bottom_at": "Γ", "least_direct_gap_eV": 2.45, "band_gap_with_spin_orbit_eV": 2.41}, "structure": {"cell": {"a": 7.51, "c": 9.24}, "sites": [["Rb", "1a", 0, 0, 0], ["Rb", "2d", "1/3", "2/3", 0.3224], ["As", "2d", "1/3", "2/3", 0.8095], ["Br", "3e", 0.5, 0, 0], ["Br", "6i", 0.171, 0.829, 0.6646]], "relaxed_in": "r²SCAN+rVV10", "starting_structure": "a calculated one, made by putting other elements into a structure from the Materials Project or the Crystallography Open Database and relaxing it with the learned potential PET-OMat"}, "ground_state": {"method": "r²SCAN+rVV10", "program": "dft", "energy_above_hull_meV_per_atom": 0, "band_gap_eV": 2.0, "magnetic_order": "none"}, "notes_on_the_results": {"notes": ["The valence bands are as high at a point near k = (0.09, 0.06, 0), to within 0.01 eV.", "The gap with spin–orbit coupling is HSE06's, less the 0.04 eV that the coupling takes from the gap in r²SCAN on this structure."]}, "run_times": {"this_property": ["HSE06 single point with band energies (14 atoms, 18 k-points, bands at 4 k-points): 14 s on 16 vCPUs (AMD EPYC).", "r²SCAN single point, 2 runs (14 atoms): 12 s (18 k-points) and 29 s (100 k-points) on 4 vCPUs (Intel Xeon).", "r²SCAN single point with band energies, 4 runs (14 atoms, 18 k-points): from 15 s to 20 s (both of those: bands at 15 k-points) on 4 vCPUs (Intel Xeon), summing to 71 s.", "r²SCAN+SOC single point with band energies (14 atoms, 18 k-points, with a search for the band edges over many further k-points): 11 s on 16 vCPUs (Intel Xeon).", "Together these used 14 vCPU-minutes.", "Of these, the runs added for a study of the band edges with spin–orbit coupling (methods run: r²SCAN, r²SCAN+SOC) used 10 vCPU-minutes.", "A calculation may also rest on runs that weren't added for it."]}}